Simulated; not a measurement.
{"step": "Mo(CH2CHCH2)Cp(CO)2* → Mo(CH2CHCH)Cp(CO)2* + H*", "covered_by": "(Cp)*, 3 in the cell, or 1.7 a nm²", "abbreviations": {"Cp": "cyclopentadienyl, C5H5"}, "face": "Mo(110)", "about": "Part of a network of reactions for the thermal atomic layer deposition of Mo on itself. The slab was cut from the crystal at rev-vdW-DF2's lattice (a = 3.149 Å), and is 6.7 Å thick, with its lowest 50% of atoms held. In rev-vdW-DF2's tests of this slab with Cl, CO and an adatom, a finer k-mesh than the energies' moved an energy of adsorption by up to 0.03 eV (1.5%), a wider cell (where the site was the same) by 0.02 eV (0.8%), and more held layers by 0.02 eV (0.9%), where the percentages are of those energies' mean size. ", "method": "Plane-wave PAW DFT in our DFT code. rev-vdW-DF2 made the structures and vibrations, from starts that learned potentials proposed, and r²SCAN+rVV10, optB88-vdW and RPBE are single points on those structures. optB88-vdW is close kin to rev-vdW-DF2, so their agreement shows little. RPBE has no dispersion, so it binds large fragments too weakly, to the slab and to each other. A star marks what is adsorbed. Energies are electronic, with no zero-point energy unless they say so. PET-MAD ran with D3 dispersion. The slab is Mo100, with its lowest 50 atoms held, in a cell of 1.75 nm² by 25 Å, with a dipole correction. Its k-mesh is 2×2 shifted for structures and 3×3 for energies, which are extrapolated from a Gaussian smearing of 0.2 eV. Each energy had a search for lower electronic states. rev-vdW-DF2's also tested for a magnet, and the other methods have spin only where it found one. In a bond or a structure the slab's atoms are marked (s) and the layer's (l), and z is from the slab's highest atom under the layer alone. Atoms count as bonded within 1.22 times the sum of their covalent radii plus 0.1 Å, and hollows of different stacking aren't told apart. Wavenumbers are with the slab held still, so by the reduced mass the stretch of a bond to one of its atoms is too low, by up to about half where that atom is much the lighter. The layer is held still too, so the stretch of a heavy atom's bond to one of its light atoms can be several times too low. The layer's copies are spectators, and whatever the equation names is added to them. Every structure has that same count, which stay whole on the slab but are arranged anew, and its energy is taken against the layer alone, as its own search arranged it, which needn't be the lowest way. What is added can squeeze the spectators into the rest of a small cell, which can cost more than on a wide face at this coverage. Only a metal atom that is added, bare or in a complex, may bond to spectators, and not if one of its ligands is their like. Any other bond to one counts as another species, and so as another step. Whether such a layer would form, or last at a process's temperature, isn't tested here. Each reactant and product is at its lowest found, in a cell of its own with the whole layer. But Mo(CH2CHCH2)Cp(CO)2* was sought by landing the free molecule, so a lower form may lie behind a barrier. A path may pass through such a form, and the values still count from the given one.", "the_layer_alone_in_rev-vdW-DF2": {"copies_by_their_bonds": {"C to 1 Mo; C to 2 Mo (×4)": 3}}, "search": "The learned potential PET-MAD began 18 scans and 40 guesses with the bonds half made, tried tops in 80 further arrangements of the spectators, and refined the lowest. DFT tried 4 of its lowest paths, and a lower one may exist. Moves between sites, of the spectators too, are taken to be faster than the step.", "known_errors": ["Against 15 barriers of small molecules on Ru, Rh, Ir and NiAl, derived from measurements (three are those of functionals that match molecular beams, one of them RPBE), the mean absolute error was 0.41 eV (46% of the mean size) in rev-vdW-DF2, 0.50 (55%) in r²SCAN+rVV10, 0.35 (39%) in optB88-vdW and 0.16 (18%) in RPBE. On average rev-vdW-DF2 put the 7 from the gas 0.56 eV (77%) too low, the 5 splittings on the surface 0.29 eV (31%) too low and the 3 recombinations 0.28 eV (22%) too high. In rev-vdW-DF2, 29 differences between them of over 0.2 eV (0.87 on average) were 58% off, and 86% had the right sign. So rev-vdW-DF2 missed our pass mark (0.2 eV and 25%, with differences under 50% off and 85% right in sign). RPBE met it. Trends between faces are barely tested. No measured case had a halogen, a precursor or a large ligand, or was on Mo or a silicide.", "In all 26 whole reactions that were checked against tabulated enthalpies (of metal halides, carbonyls and RuO₄), all four methods put the way from the gaseous precursor to the film too far uphill, by a mean 1.6 to 1.9 eV a molecule (47% to 57% of the mean size). Their spread doesn't show this error, and how it's shared among the steps is unknown.", "That check is of clean faces. Among spectators only two values were checked, water's binding among O on Ru and CO's barrier to burning among O on Rh (with 0.44 of a layer, against the measured 0.5), and the mean absolute error was 0.18 eV (20% of the mean size) in rev-vdW-DF2, 0.33 (37%) in r²SCAN+rVV10, 0.18 (21%) in optB88-vdW and 0.27 (30%) in RPBE. These are too few for a pass.", "A lower arrangement may exist. A fragment that is no step's reactant has seldom had such a start.", "Of 161 random states and tops on covered faces, a search twice as long from another seed found one lower by over 0.1 eV for 29 (18%), by 1.12 eV at most, and only a higher one for 25. It found one for 1 of the 2 that had none.", "In 14 random cases with no spin in the narrower cells, VASP's r²SCAN+rVV10 gave the saddles' heights over their two ends within 0.008 eV of this program's on average (1.0% of their mean size), and 0.04 eV at worst."], "outcome": "On the lowest proposed path DFT found no saddle, and its start relaxed straight to the products. The top is no stationary point: DFT relaxed it with its reacting coordinates held where PET-MAD's path was highest, and with springs on any other bond within the adsorbate that was about to part.", "top_above_the_reactants_eV": {"covered": {"rev-vdW-DF2": 0.17, "r²SCAN+rVV10": 0.22, "optB88-vdW": 0.19, "RPBE": 0.0, "range": "0.22 eV, 152% of their mean size (0.05 eV without RPBE)"}, "clean": {"rev-vdW-DF2": 0.46, "r²SCAN+rVV10": 0.46, "optB88-vdW": 0.51, "RPBE": 0.54}}, "top_above_the_free_molecule_eV": {"covered": {"rev-vdW-DF2": -4.89, "r²SCAN+rVV10": -5.48, "optB88-vdW": -4.63, "RPBE": -1.71, "range": "3.77 eV, 90% of their mean size (0.85 eV without RPBE)", "signs": "agree"}, "clean": {"rev-vdW-DF2": -4.71, "r²SCAN+rVV10": -5.28, "optB88-vdW": -4.35, "RPBE": -1.79}}, "entrance": "PET-MAD pressed the molecule through the layer onto the slab and lifted it off in several ways, and DFT relaxed only the highest point of the lowest one or two, with the height of its centre held and springs that keep its bonds from stretching far, which can raise it. A point whose layer then moved by over 0.8 Å is passed over, so the easiest way in may be lower. It lay 4.8 Å from the slab, and at -0.33 eV against the free molecule in rev-vdW-DF2. So no clear barrier over the gas was seen, but the potential may hide one further in.", "rates": {"about": "By transition-state theory, at kT/h over the highest in free energy of the top and the two sides, with no tunnelling, diffusion or count of equivalent paths. Where two fragments meet, a constant is per site, and is to be multiplied by both coverages. The adsorbate's atoms vibrate harmonically on a rigid slab, with imaginary modes and those under 50 cm⁻¹ raised to that, which understates the entropy of what is loosely bound. They leave out the layer's own vibrations and the entropy of its arrangements. The products apart have no energy here, so no rise to them is counted.", "°C": [200, 300, 400], "forward": {"rev-vdW-DF2_zero_point_change_to_the_top_eV": -0.1, "rev-vdW-DF2_prefactor_over_the_top_at_300_°C_per_s": "1.7e+13", "log10_rate_constant_per_s": {"rev-vdW-DF2": [12.4, 12.6, 12.8], "r²SCAN+rVV10": [12.0, 12.2, 12.4], "optB88-vdW": [12.2, 12.4, 12.6], "RPBE": [13.0, 13.1, 13.1], "range": [1.0, 0.9, 0.7], "range_without_RPBE": [0.4, 0.4, 0.4]}}, "from_the_gas": {"about": "Of an ideal gas that is trapped at every collision, and then either leaves or takes this step, on 15 sites a nm². It assumes a free way to where the path begins, which may be a ready hole in the layer, so the real chance may be orders of magnitude lower.", "collisions_per_site_and_s_at_10_Pa": [5000.0, 4600.0, 4200.0], "log10_chance_per_collision_if_the_way_in_is_free": {"rev-vdW-DF2": [0.0, 0.0, 0.0], "r²SCAN+rVV10": [0.0, 0.0, 0.0], "optB88-vdW": [0.0, 0.0, 0.0], "RPBE": [0.0, 0.0, 0.0], "range": [0.0, 0.0, 0.0], "range_without_RPBE": [0.0, 0.0, 0.0]}}}, "in_rev-vdW-DF2": {"apart": {"Mo(CH2CHCH2)Cp(CO)2*": "Mo to 4 Mo; C to 3 Mo (×3); H to 1 Mo; C to 1 Mo; C to 2 Mo; O to 1 Mo; O to 2 Mo", "H*": "H to 3 Mo"}, "along_the_path": {"top": {"eV_against_the_top_on_the_structures_mesh": 0.0, "parting_C2–H3_Å": 1.42, "bonded": "Mo to 4 Mo; C to 1 Mo; H to 1 Mo; C to 2 Mo (×2); C to 3 Mo (×2); O to 2 Mo (×2)"}, "after": {"eV_against_the_top_on_the_structures_mesh": -0.69, "parting_C2–H3_Å": 2.46, "bonded": "Mo to 4 Mo; C to 1 Mo; H to 2 Mo; C to 2 Mo (×2); C to 3 Mo (×2); O to 2 Mo (×2)"}}, "at_the_top": {"bonds_to_the_slab_Å": {"Mo1–Mo(s)": [2.66, 3.12, 3.27, 3.36], "C2–Mo(s)": [2.2], "H3–Mo(s)": [1.82], "C5–Mo(s)": [2.31, 2.49], "C7–Mo(s)": [2.3, 2.63], "C20–Mo(s)": [2.1, 2.29, 2.35], "O21–Mo(s)": [2.12, 2.49], "C22–Mo(s)": [2.1, 2.27, 2.38], "O23–Mo(s)": [2.12, 2.54]}, "own_bonds_Å": {"Mo1–C2": 2.2, "C2–C5": 1.5, "C5–C7": 1.5, "Mo1–C10": 2.35, "Mo1–C12": 2.32, "C10–C12": 1.43, "Mo1–C14": 2.32, "C12–C14": 1.42, "Mo1–C16": 2.35, "C14–C16": 1.43, "Mo1–C18": 2.38, "C10–C18": 1.43, "C16–C18": 1.42, "Mo1–C20": 2.08, "C20–O21": 1.37, "Mo1–C22": 2.12, "C22–O23": 1.37}, "bader_charge_e": -2.93, "bader_charges_e": {"Mo1": 1.26, "C2": -0.46, "C5": -0.27, "C7": -0.34, "C10": -0.14, "C12": -0.11, "C14": -0.12, "C16": -0.12, "C18": -0.1, "C20": -0.28, "O21": -1.09, "C22": -0.29, "O23": -1.08}, "work_function_eV": {"the_layer_alone": 3.71, "with_it": 3.48}, "wavenumbers_cm-1": "732i 62 69 78 117 133 151 167 172 181 213 303 311 313 328 336 348 356 363 382 406 414 427 500 524 540 582 588 596 600 688 781 800 813 820 822 828 845 896 904 933 992 994 1001 1008 1011 1048 1053 1084 1110 1117 1130 1245 1286 1349 1356 1359 1411 1420 1668 2876 2893 2904 2978 3131 3133 3144 3148 3155", "to_the_nearest_spectators_Å": ["H6–H(l) 2.13", "O23–H(l) 2.31", "O21–H(l) 2.41"], "structure_Å": "Mo1 0.00 0.00 2.28; C2 -1.29 -1.78 2.24; H3 -0.77 -2.87 1.49; H4 -1.02 -2.41 3.11; C5 -2.76 -1.84 1.96; H6 -3.20 -2.77 2.34; C7 -3.73 -0.69 2.02; H8 -4.58 -0.90 2.68; H9 -3.24 0.26 2.29; C10 0.66 -0.62 4.46; H11 1.04 -1.62 4.67; C12 1.44 0.50 4.04; H13 2.51 0.50 3.86; C14 0.56 1.60 3.86; H15 0.83 2.60 3.51; C16 -0.77 1.16 4.17; H17 -1.66 1.78 4.11; C18 -0.70 -0.20 4.55; H19 -1.55 -0.82 4.84; C20 -0.84 1.65 1.35; O21 -1.22 2.92 1.71; C22 1.89 -0.35 1.39; O23 3.22 -0.31 1.72; Mo(s) -1.16 -1.83 0.04; Mo(s) -2.03 0.79 -0.16; Mo(s) 1.54 -1.77 -0.12; Mo(s) 0.73 0.88 -0.12; Mo(s) -3.85 -1.67 -0.07; Mo(s) -4.82 0.80 0.14; Mo(s) -0.18 3.39 -0.08; Mo(s) -2.90 3.36 -0.08; Mo(s) 3.37 0.82 -0.07; Mo(s) 4.35 -1.73 -0.06; H(l) -5.15 -3.54 2.71; H(l) 4.96 1.04 2.43; H(l) -1.68 5.20 2.37"}}, "doubts": ["Some of these results are doubtful; see the notes after them."], "notes_on_the_results": {"doubts": ["In rev-vdW-DF2 2 of 4 starts of Mo(CH2CHCH2)Cp(CO)2* didn't stay as they were. The lowest of those became MoCp(CO)2* + CH2CHCH2*, 0.08 eV below the given state, which may be short-lived.", "On PET-MAD 19 of 112 starts of Mo(CH2CHCH2)Cp(CO)2* on the clean face broke up, so it may split as it lands. Its state is only the lowest that stayed whole."]}, "run_times": ["a search for a fragment's layers with the learned potential PET-MAD (190 atoms): 2,971 s on 16 vCPUs (AMD EPYC).", "anneals by molecular dynamics, and relaxations with a learned potential, and not DFT (130 atoms): 124 s on one shared H100.", "relaxations with a learned potential, and not DFT (130 atoms): 2 s on one shared H100.", "rev-vdW-DF2 relaxation of a slab in our DFT code, 4 runs (130 atoms): 155 to 189 s each on 16 vCPUs (AMD EPYC).", "rev-vdW-DF2 single point on a slab in our DFT code, with a search for lower electronic states, 2 runs (130 atoms): 88 to 773 s each on 16 vCPUs (AMD EPYC).", "a search for a fragment's poses with the learned potential PET-MAD (123 atoms): 1,533 s on 16 vCPUs (AMD EPYC).", "a search for a step's saddles with the learned potential PET-MAD, 2 runs (123 to 153 atoms): 2,184 to 3,734 s each on 16 vCPUs (AMD EPYC).", "a search for a fragment's poses among spectators with the learned potential PET-MAD (153 atoms): 2,327 s on 16 vCPUs (Intel Xeon).", "rev-vdW-DF2 search for a saddle and its ends in our DFT code, with the learned potential PET-MAD choosing the steps (153 atoms): 7,071 s on 16 vCPUs (Intel Xeon).", "r²SCAN+rVV10 single point on a slab in our DFT code, with a search for lower electronic states, 2 runs (130 to 153 atoms): 260 to 1,162 s each on 16 vCPUs (AMD EPYC, Intel Xeon).", "optB88-vdW single point on a slab in our DFT code, with a search for lower electronic states, 2 runs (130 to 153 atoms): 120 to 197 s each on 16 vCPUs (AMD EPYC, Intel Xeon).", "RPBE single point on a slab in our DFT code, with a search for lower electronic states, 2 runs (130 to 153 atoms): 71 to 257 s each on 16 vCPUs (AMD EPYC, Intel Xeon).", "a run of our DFT code that needed more memory (153 atoms): 286 s on 16 vCPUs (AMD EPYC).", "rev-vdW-DF2 single point on a slab in our DFT code, with a search for lower electronic states (153 atoms): 354 s on 32 vCPUs (AMD EPYC).", "rev-vdW-DF2 force constants of an adsorbate by finite differences in our DFT code, 4 runs (153 atoms): 1,624 to 4,203 s each on 16 vCPUs (AMD EPYC, Intel Xeon)."]}